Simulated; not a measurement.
{"formula": "CrPaO4", "space_group": "Pbcn", "property": "magnetic ordering temperature, exchange couplings and magnons", "method": {"name": "r²SCAN+U (U = 1 eV on Cr) fit to collinear orders' energies, with a classical Monte Carlo", "program": "The DFT code and UppASD 6.0.2", "known_error": "On oxides and fluorides with a U it was mostly too low, and came within a quarter of the measured ordering temperature for 7 of 9 in our first test but only 1 of 11 in a second, where it gave 0.1 to 2 times the measured one, and it was far too high for a ferromagnetic iodide."}, "notes": ["The couplings are from the energies of collinear orders, with the relaxed crystal held. 15 runs were made, in cells of up to 48 atoms. The k-meshes have 16 to 32 points.", "The magnons are from linear spin-wave theory without anisotropy.", "The Curie–Weiss temperature is much rougher than an ordering temperature, and can have the wrong sign where couplings compete.", "A coupling's neighbours are the number of such pairs that an atom of its first site has, on average.", "With the same couplings, quantum spins S would have mean-field and Curie–Weiss temperatures (S + 1)/S times as large as these classical ones.", "With a U the couplings and magnons may still be too strong. Classical spins order too low, which can hide that in the temperature.", "The values leave out spin–orbit coupling.", "The remaining notes are on the crystal's structure and ground state.", "Few compounds of Pa have been made, so a missing competing phase is likelier than usual.", "In our tests on oxides, the gap in r²SCAN with a U missed measured ones by 0.5 eV on average, and was about as often too wide as too narrow.", "With spin–orbit coupling a gap in r²SCAN+U is usually too narrow, so it needn't be nearer the real one than the gap without.", "r²SCAN+U can choose the wrong magnetic order, or give one to a crystal that really has none."], "values": {"neel_temperature_K": 10, "mean_field_temperature_K": 20, "curie_weiss_temperature_K": -15, "model_keeps_the_order": true, "magnon_bandwidth_meV": 3.7, "fastest_magnon_speed_km_per_s": 1.2, "slowest_magnon_speed_km_per_s": 0.8, "mean_spins_with_what_they_induce_μB": {"Cr": 3.0}, "chief_couplings": [{"pair": "Cr–Cr", "distance_Å": 2.94, "neighbours": 2, "spins": "opposed", "J_meV": -2.19}, {"pair": "Cr–Cr", "distance_Å": 4.97, "neighbours": 2, "spins": "parallel", "J_meV": 0.11}, {"pair": "Cr–Cr", "distance_Å": 5.08, "neighbours": 2, "spins": "parallel", "J_meV": -0.03}, {"pair": "Cr–Cr", "distance_Å": 5.69, "neighbours": 4, "spins": "opposed", "J_meV": 0.04}, {"pair": "Cr–Cr", "distance_Å": 5.77, "neighbours": 2, "spins": "opposed", "J_meV": -0.19}, {"pair": "Cr–Cr", "distance_Å": 6.44, "neighbours": 4, "spins": "parallel", "J_meV": 0.13}]}, "structure": {"cell": {"a": 4.965, "b": 11.874, "c": 5.076}, "sites": [["Cr", "4c", 0, 0.0627, 0.25], ["Pa", "4c", 0, 0.3348, 0.25], ["O", "8d", 0.2171, 0.1879, 0.0933], ["O", "8d", 0.2248, 0.0509, 0.5686]], "relaxed_in": "r²SCAN+U (U = 1 eV on Cr)", "starting_structure": "a guess, made by putting other elements into another crystal's structure, and relaxing or resizing it with learned potentials"}, "ground_state": {"method": "r²SCAN+U", "program": "dft", "energy_above_hull_meV_per_atom": 0, "magnetic_order": "antiferromagnetic"}, "notes_on_the_results": {"notes": ["They are fitted to E = −Σ J e·e over pairs of unit vectors, so a positive J favours parallel spins. There are 7 couplings, out to 7.1 Å, which take in those of longer bonds. Of the couplings, 1 is too small to tell from none, and taken as none. The fit has no separate term for 2 bonds within that reach, the shortest at 5.77 Å, so their couplings are either missing or taken in by others. The fit misses the energies by 0.01 meV per spin, where those energies span 5.3 meV per spin.", "All of one atom's couplings add up to: Cr +5.30 meV. In such a sum each counts as positive where it favours this order. In the model, parallel spins lie 4.6 meV per spin above this order, with the structure held.", "In the model this order is stable against every small turn, so no spiral, canting or other order lies lower."]}, "run_times": {"this_property": ["r²SCAN+U single point, 4 runs (24 atoms, 32 k-points, spin-polarised): 2.1 to 3.1 min each on 4 vCPUs (Intel Xeon), summing to 11 min.", "r²SCAN+U single point, 11 runs (48 atoms, spin-polarised): from 68 s to 3.4 min (both of those: 16 k-points) on 16 vCPUs (Intel Xeon), summing to 20 min.", "UppASD, classical Heisenberg Monte Carlo temperature scan with the model's ground state and spin waves (4 spins and 32 couplings per cell, supercells of some thousands of spins): 14 s on 16 vCPUs (Intel Xeon).", "Together these used 6.2 vCPU-hours."]}}